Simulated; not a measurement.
{"formula": "TiTaMn2", "space_group": "P4/mmm", "property": "Bader charges", "method": {"name": "r²SCAN, with Bader's analysis of the density", "program": "our DFT code", "known_error": "In our tests on over 100 crystals, our DFT code's and VASP's mean charges of an element differed by 0.01 e in the median, and by about 0.3 e at most, in perchlorates, where our DFT code's match a calculation with all the electrons."}, "notes": ["A Bader charge is not an oxidation state: in a salt it's usually smaller, and in an alloy it also counts how the atoms share the space.", "Our own script averages the atoms' charges, and gives any maximum of the density on a bond between two like atoms of a non-metal or metalloid to those atoms.", "Electrons between the atoms, as in an electride, count as an atom's unless the density has a maximum there.", "The values leave out spin–orbit coupling.", "The remaining notes are on the crystal's structure and ground state.", "r²SCAN can give a metal moments that are too large, or that the real one lacks, and can choose the wrong order."], "values": {"mean_charges_e": {"Ti": 1.25, "Ta": 0.52, "Mn": -0.89}, "mean_basin_volumes_Å3": {"Ti": 9.7, "Ta": 15.2, "Mn": 14.9}}, "structure": {"cell": {"a": 4.258, "c": 3.013}, "sites": [["Ti", "1a", 0, 0, 0], ["Ta", "1c", 0.5, 0.5, 0], ["Mn", "2e", 0, 0.5, 0.5]], "relaxed_in": "r²SCAN", "starting_structure": "a calculated one from the Open Quantum Materials Database"}, "ground_state": {"method": "r²SCAN", "program": "our DFT code", "energy_above_hull_meV_per_atom": 9, "magnetic_order": "ferrimagnetic"}, "run_times": {"this_property": ["Our DFT code, r²SCAN single point with Bader charges (4 atoms, 3,630 k-points, spin-polarised): 81 s on 4 vCPUs (AMD EPYC)."]}}